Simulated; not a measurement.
{"formula": "Sr2NF", "space_group": "R-3m", "property": "electric field gradients and quadrupole couplings", "method": {"name": "r²SCAN", "program": "dft", "known_error": "In our tests on 74 crystals, 83 quadrupole couplings of various elements lay typically 10% from the measured ones, and within 25% four times in five, though small ones can be far off."}, "notes": ["The gradients are for atoms at rest. Vzz is the tensor's principal value of largest size. A coupling is the size of eQVzz/h, for the isotope's tabulated quadrupole moment Q (Stone, IAEA, INDC(NDS)-0833, 2021).", "The remaining notes are on the crystal's structure and ground state.", "The gap in r²SCAN is typically 20 to 30% too narrow, by our tests."], "values": {"sites": {"Sr": {"Vzz_1e21_V_per_m2": 5.08, "asymmetry": 0.0, "isotope": "87Sr", "quadrupole_coupling_size_MHz": 37.5, "highest_NQR_line_MHz": 6.24}, "N": {"Vzz_1e21_V_per_m2": 1.26, "asymmetry": 0.0, "Vzz_axis": "along c", "isotope": "14N", "quadrupole_coupling_size_MHz": 0.624, "highest_NQR_line_MHz": 0.468}, "F": {"Vzz_1e21_V_per_m2": -1.0, "asymmetry": 0.0}}}, "structure": {"cell": {"a": 3.772, "c": 18.341}, "sites": [["Sr", "6c", 0, 0, 0.2588], ["N", "3a", 0, 0, 0], ["F", "3b", 0, 0, 0.5]], "relaxed_in": "r²SCAN", "starting_structure": "a calculated one from the Alexandria database"}, "ground_state": {"method": "r²SCAN", "program": "dft", "energy_above_hull_meV_per_atom": 0, "magnetic_order": "none"}, "notes_on_the_results": {"notes": ["By Löwdin's projections, N's p orbital along the axis of Vzz holds 1.39 electrons, and the two across it 1.42 each on average. These counts move charge from anions to cations, so they compare only between sites with like neighbours, and to about 0.03 electron. In our tests an imbalance of under 0.2 electron followed the gradient poorly."]}, "run_times": {"this_property": ["r²SCAN single point with electric field gradients (4 atoms, 500 k-points): 4 s on 4 vCPUs (AMD EPYC).", "r²SCAN single point (4 atoms, 500 k-points): 4 s on 4 vCPUs (AMD EPYC).", "Together these used 32 vCPU-seconds."]}}